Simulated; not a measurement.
{"material": "amorphous SiO₂/largely crystalline HfO₂ with an oxide layer of 50% Tc and 50% Yb", "family": "dipole layers between amorphous silica and largely crystalline hafnia", "design": {"dopant": "Tc", "codopant": "Yb", "share": 50}, "added_cations_1e14_per_cm2": {"Tc": 3.63, "Yb": 3.63}, "method": "Learned potentials made this structure. NEP89 quenched the two films, and PET-MAD relaxed them, and then, with every mass set to 25 u, melted the middle of the stack at 5000 K, held it at 3200 K for 4.5 ps, cooled it to 1400 K in 9 ps and then to 100 K, and relaxed it. r²SCAN in VASP at 420 eV (PAW, Γ point, dipole correction) then relaxed it for up to 12 steps, towards 0.12 eV/Å. Atoms tagged 0 stayed where the potentials put them, and those tagged 2 moved as one body. A threshold shift is the vacuum step of a blank, which is the same stack with a layer of HfO₂, less this stack's. The learned potential is poor for open 4f shells, so it melted Lu in place of Yb, and only the DFT relaxation tells the two apart. There Yb is trivalent, with its 4f electrons held in the core, so their levels are left out of the gap. In trials with Tc alone, no chain of bonds joined the silica to the hafnia in 8 of 11 cells. The shift of such a cell is that of two separate faces with the oxide between them, and not of a bonded gate stack. Our DFT code has no PAW file of Eu, Gd or Yb with 4f in the core, so VASP calculated these cells. The undoped ones are our DFT code's.", "check_against_measurements": "This method missed its check: for six elements, differences between mean shifts were 0.32 V off, where 0.25 was allowed and predicting no change gives 0.44. That supports a large change's direction, and not its size. The other quantities are unchecked. No measured shift was compared for Tc. No measured shift was compared for Yb.", "limits": "There is no silicon channel, gate metal or fixed charge, and the layer was put at the interface by hand. The potentials have no explicit long-range electrostatics. PET-MAD's energies favour large dipoles more than r²SCAN's do, so it probably exaggerates differences between layers. The slab's free faces can set its gap. The melt's height is fixed by an assumed volume for each oxide, which the added thickness mostly repeats.", "note": "This is one small glass. Its step scatters from glass to glass by 0.6 to 1.2 V, depending on the layer, so only the mean of many is a prediction. A state's shares are of its weight inside VASP's PAW spheres, and another division would give other shares.", "zero_of_the_shifts": "The blank only adds HfO₂ to HfO₂, which should shift nothing, yet its vacuum step lies 0.26 ± 0.05 V from that of the stack with no layer, for an unknown cause. So the zero of these shifts is unsure by about that much, and those from the blank were mostly more negative than the measured ones.", "left_out_of_the_mean_because": "the gap was under 0.2 eV", "r2SCAN": {"vacuum_step_hafnia_less_silica_eV": -0.138, "slab_gap_eV": 0.023, "highest_filled_state_shares": {"O": 0.93, "Si": 0.0, "Hf": 0.06, "Tc": 0.0, "Yb": 0.01}, "lowest_empty_state_shares": {"O": 0.3, "Si": 0.0, "Hf": 0.0, "Tc": 0.63, "Yb": 0.07}, "threshold_shift_V": -0.917, "largest_force_left_eV_per_angstrom": 0.703, "dopants": {"Tc": {"effective_coordination_number": 3.83, "oxygen_bond_angstrom": 1.726, "share_of_its_oxygens_on_Si": 0.18, "share_of_its_oxygens_on_Hf": 0.24}, "Yb": {"effective_coordination_number": 5.25, "oxygen_bond_angstrom": 2.182, "share_of_its_oxygens_on_Si": 0.36, "share_of_its_oxygens_on_Hf": 0.55}}, "Si_O_Si_bridges": 43, "oxygens_on_one_Si": 10, "O_O_bonds": 0}, "structure_from_the_learned_potentials": {"cell_angstrom": [10.5, 10.5, 31.0], "elements": "O Si O O O Si Si Si Si O O Si O O Si O O Si O O O Si O O O O O Si Si Si O O O O O Si O Si O Si O O O Si Si O O O Si Si O O Si O Si O O O O O O Si O O Si O O O O O O Si Hf O O Hf O Hf O Hf O O Hf O Hf O O O O O Hf Hf Hf O O Hf O O O Hf O Hf O Hf O O O O Hf Hf Hf Hf O Hf O O O Hf O O O O O Hf O Hf O O O O Hf O O O O Hf O O O O O Hf O O O O O O O O O O O O O O O Tc O Yb O Tc O Tc Yb O Yb O Tc Yb O O", "tags": "0001011010000111101011011110001101000101110000011001111010000110010101112222112111222211111122212211222211112211122221122121221111122111212222111111111111111111111111111111", "positions_angstrom": [[9.705, 2.914, 5.285], [5.353, 4.503, 6.696], [2.316, 9.972, 5.809], [6.253, 3.573, 10.399], [0.91, 6.389, 7.625], [9.412, 6.374, 11.837], [5.076, 0.077, 11.734], [0.956, 6.766, 6.026], [1.686, 7.201, 11.643], [6.154, 0.969, 7.891], [7.594, 1.298, 5.723], [10.492, 2.656, 8.435], [0.578, 3.699, 7.339], [7.68, 8.866, 9.952], [4.886, 2.764, 10.745], [1.599, 7.278, 10.019], [1.952, 10.128, 10.3], [9.18, 1.547, 6.061], [5.214, 10.166, 10.158], [6.654, 5.392, 6.316], [1.407, 3.284, 11.524], [2.193, 10.012, 11.91], [1.204, 1.643, 8.813], [1.029, 0.101, 12.787], [8.162, 6.702, 12.712], [9.572, 2.258, 12.253], [0.203, 7.266, 12.266], [7.882, 5.614, 7.322], [3.874, 9.891, 6.346], [2.011, 6.292, 8.811], [2.524, 8.438, 12.208], [6.458, 6.331, 9.972], [5.508, 2.968, 6.178], [2.359, 5.77, 12.013], [10.183, 0.298, 5.712], [0.75, 9.684, 6.275], [4.953, 0.424, 5.643], [7.775, 7.296, 9.583], [9.308, 1.839, 7.66], [2.445, 4.446, 11.098], [9.89, 10.424, 9.935], [3.895, 3.824, 11.363], [0.666, 5.363, 5.203], [6.073, 1.426, 6.325], [3.725, 6.947, 6.508], [9.153, 5.271, 6.477], [5.13, 4.514, 8.317], [2.216, 4.838, 9.525], [10.307, 3.408, 11.358], [10.303, 4.247, 6.018], [4.221, 5.457, 6.051], [9.905, 3.295, 9.794], [0.848, 0.09, 9.243], [8.783, 9.612, 12.233], [6.338, 4.815, 9.375], [3.804, 10.355, 7.91], [7.699, 0.993, 10.734], [2.442, 7.147, 5.572], [4.506, 8.368, 6.271], [0.769, 9.697, 7.908], [0.193, 8.203, 5.809], [6.208, 6.806, 15.935], [5.825, 7.1, 14.441], [7.91, 7.113, 7.972], [4.909, 0.551, 8.86], [5.952, 9.62, 12.571], [7.689, 4.542, 8.543], [4.306, 1.942, 9.502], [3.37, 6.848, 8.105], [3.563, 0.303, 12.199], [9.097, 6.672, 10.258], [8.523, 10.056, 10.703], [0.951, 6.458, 25.359], [0.942, 2.455, 23.791], [0.951, 4.981, 23.975], [4.449, 1.204, 25.371], [5.029, 8.698, 19.72], [2.662, 5.125, 20.64], [2.7, 5.307, 25.791], [9.748, 4.588, 20.424], [6.007, 3.449, 17.946], [6.544, 10.146, 17.847], [6.198, 3.867, 24.265], [6.201, 0.055, 25.797], [0.947, 1.2, 25.37], [7.947, 10.234, 23.976], [0.814, 8.833, 19.987], [2.63, 3.726, 22.108], [2.738, 1.281, 21.383], [2.803, 6.519, 21.986], [7.769, 4.394, 17.617], [9.656, 9.779, 20.22], [7.949, 6.456, 25.361], [4.445, 7.704, 23.783], [0.949, 10.236, 23.969], [10.109, 2.335, 18.205], [2.698, 2.497, 25.745], [7.944, 2.457, 23.785], [7.942, 3.549, 19.766], [0.97, 2.07, 21.735], [6.201, 7.747, 25.739], [7.948, 1.205, 25.369], [4.45, 10.232, 23.982], [2.699, 3.865, 24.269], [9.996, 3.654, 22.128], [7.104, 8.06, 16.595], [10.263, 8.774, 17.444], [9.792, 4.495, 18.256], [6.198, 9.118, 24.267], [9.698, 9.121, 24.255], [6.371, 7.982, 18.579], [4.407, 2.337, 21.579], [5.011, 6.866, 17.064], [4.449, 6.451, 25.366], [2.692, 7.75, 25.736], [9.691, 2.501, 25.747], [7.944, 7.706, 23.776], [1.153, 7.773, 21.644], [0.94, 2.984, 16.575], [9.7, 5.312, 25.789], [4.448, 4.98, 23.976], [9.621, 8.531, 22.009], [9.699, 7.752, 25.726], [4.409, 7.861, 21.447], [4.445, 2.453, 23.786], [2.697, 9.118, 24.261], [6.07, 3.606, 22.213], [6.662, 5.906, 18.863], [6.152, 8.903, 22.178], [5.674, 1.392, 20.473], [7.668, 7.645, 21.735], [9.7, 0.057, 25.787], [6.199, 5.305, 25.789], [3.932, 6.406, 19.765], [0.883, 5.756, 15.99], [6.485, 4.738, 20.711], [2.694, 0.055, 25.79], [2.732, 8.965, 22.1], [7.948, 4.984, 23.974], [0.951, 7.706, 23.772], [6.196, 2.498, 25.74], [9.697, 3.869, 24.27], [4.457, 3.963, 20.181], [1.075, 0.724, 18.062], [0.125, 0.232, 15.532], [9.865, 4.824, 11.933], [7.106, 5.455, 16.107], [8.315, 5.796, 21.134], [5.511, 1.736, 11.886], [7.957, 9.853, 14.983], [7.946, 8.516, 19.863], [7.392, 3.886, 12.568], [5.953, 6.456, 21.615], [10.176, 0.637, 21.5], [0.6, 2.967, 19.891], [6.372, 1.382, 15.89], [2.312, 9.235, 16.449], [0.856, 9.934, 16.891], [3.289, 4.458, 16.078], [6.89, 1.654, 18.876], [8.453, 2.576, 17.124], [1.722, 4.539, 16.765], [9.006, 0.833, 19.017], [6.572, 10.225, 16.04], [9.707, 0.45, 13.575], [2.228, 4.862, 18.418], [4.597, 5.086, 18.125], [0.735, 5.961, 20.6], [7.549, 2.291, 12.14], [7.188, 8.3, 13.477], [7.645, 1.411, 13.615], [5.18, 9.595, 15.362]]}, "structure_after_r2SCAN": {"cell_angstrom": [10.5, 10.5, 31.0], "elements": "O Si O O O Si Si Si Si O O Si O O Si O O Si O O O Si O O O O O Si Si Si O O O O O Si O Si O Si O O O Si Si O O O Si Si O O Si O Si O O O O O O Si O O Si O O O O O O Si Hf O O Hf O Hf O Hf O O Hf O Hf O O O O O Hf Hf Hf O O Hf O O O Hf O Hf O Hf O O O O Hf Hf Hf Hf O Hf O O O Hf O O O O O Hf O Hf O O O O Hf O O O O Hf O O O O O Hf O O O O O O O O O O O O O O O Tc O Yb O Tc O Tc Yb O Yb O Tc Yb O O", "tags": "0001011010000111101011011110001101000101110000011001111010000110010101112222112111222211111122212211222211112211122221122121221111122111212222111111111111111111111111111111", "positions_angstrom": [[9.705, 2.914, 5.285], [5.353, 4.503, 6.696], [2.316, 9.972, 5.809], [6.252, 3.563, 10.388], [0.91, 6.389, 7.625], [9.43, 6.383, 11.859], [5.114, 0.068, 11.738], [0.956, 6.766, 6.026], [1.73, 7.214, 11.653], [6.154, 0.969, 7.891], [7.594, 1.298, 5.723], [10.492, 2.656, 8.435], [0.578, 3.699, 7.339], [7.682, 8.874, 9.947], [4.893, 2.754, 10.742], [1.634, 7.282, 10.029], [1.999, 10.104, 10.249], [9.18, 1.547, 6.061], [5.247, 10.17, 10.158], [6.654, 5.392, 6.316], [1.406, 3.302, 11.551], [2.21, 10.045, 11.865], [1.204, 1.643, 8.813], [1.018, 0.235, 12.625], [8.232, 6.697, 12.804], [9.518, 2.289, 12.218], [0.245, 7.244, 12.258], [7.882, 5.614, 7.322], [3.874, 9.891, 6.346], [2.011, 6.292, 8.811], [2.518, 8.481, 12.231], [6.469, 6.326, 9.986], [5.508, 2.968, 6.178], [2.412, 5.782, 12.011], [10.183, 0.298, 5.712], [0.75, 9.684, 6.275], [4.953, 0.424, 5.643], [7.778, 7.3, 9.586], [9.308, 1.839, 7.66], [2.463, 4.45, 11.109], [9.901, 10.435, 9.951], [3.898, 3.793, 11.38], [0.666, 5.363, 5.203], [6.073, 1.426, 6.325], [3.725, 6.947, 6.508], [9.153, 5.271, 6.477], [5.13, 4.514, 8.317], [2.212, 4.836, 9.535], [10.315, 3.428, 11.348], [10.303, 4.247, 6.018], [4.221, 5.457, 6.051], [9.905, 3.3, 9.791], [0.854, 0.085, 9.245], [8.784, 9.594, 12.226], [6.338, 4.815, 9.378], [3.804, 10.355, 7.91], [7.711, 1.013, 10.734], [2.442, 7.147, 5.572], [4.506, 8.368, 6.271], [0.769, 9.697, 7.908], [0.193, 8.203, 5.809], [6.241, 6.517, 15.567], [5.721, 6.844, 14.115], [7.91, 7.113, 7.972], [4.909, 0.551, 8.86], [6.038, 9.682, 12.596], [7.689, 4.542, 8.543], [4.296, 1.931, 9.513], [3.37, 6.848, 8.105], [3.597, 0.309, 12.176], [9.089, 6.682, 10.287], [8.522, 10.062, 10.705], [1.236, 6.093, 25.028], [1.228, 2.091, 23.46], [1.236, 4.616, 23.644], [4.734, 0.839, 25.041], [5.327, 8.394, 19.352], [2.942, 4.861, 20.295], [2.986, 4.942, 25.46], [10.013, 4.3, 20.05], [6.272, 3.225, 17.647], [6.766, 9.848, 17.619], [6.483, 3.502, 23.934], [6.486, -0.309, 25.467], [1.232, 0.836, 25.04], [8.232, 9.87, 23.646], [1.059, 8.526, 19.646], [2.909, 3.448, 21.758], [3.004, 1.098, 21.084], [3.082, 6.22, 21.65], [7.993, 4.148, 17.215], [9.876, 9.447, 19.834], [8.234, 6.092, 25.031], [4.731, 7.34, 23.453], [1.234, 9.871, 23.639], [10.324, 2.054, 17.83], [2.983, 2.133, 25.415], [8.229, 2.092, 23.455], [8.223, 3.265, 19.355], [1.154, 1.807, 21.39], [6.486, 7.382, 25.408], [8.233, 0.841, 25.039], [4.735, 9.867, 23.652], [2.984, 3.5, 23.939], [10.252, 3.359, 21.772], [7.207, 7.81, 16.056], [10.232, 8.482, 17.383], [10.028, 4.246, 17.874], [6.484, 8.754, 23.936], [9.983, 8.757, 23.925], [6.619, 7.702, 18.182], [4.73, 2.133, 21.254], [5.173, 6.632, 16.81], [4.735, 6.087, 25.036], [2.978, 7.385, 25.406], [9.976, 2.136, 25.417], [8.23, 7.342, 23.446], [1.398, 7.455, 21.299], [1.146, 2.752, 16.211], [9.985, 4.947, 25.458], [4.733, 4.616, 23.645], [9.882, 8.227, 21.646], [9.984, 7.387, 25.396], [4.714, 7.52, 21.079], [4.731, 2.088, 23.455], [2.983, 8.753, 23.931], [6.372, 3.347, 21.854], [6.927, 5.637, 18.478], [6.436, 8.551, 21.837], [5.92, 1.151, 20.123], [7.947, 7.324, 21.39], [9.985, -0.308, 25.456], [6.484, 4.941, 25.459], [4.184, 6.137, 19.409], [1.039, 5.548, 15.758], [6.764, 4.461, 20.316], [2.979, -0.31, 25.459], [3.017, 8.625, 21.746], [8.234, 4.619, 23.643], [1.236, 7.341, 23.442], [6.481, 2.133, 25.41], [9.982, 3.504, 23.94], [4.742, 3.723, 19.832], [1.241, 0.418, 17.569], [0.326, -0.478, 15.163], [9.851, 4.823, 11.93], [7.163, 5.172, 15.744], [8.583, 5.493, 20.746], [5.554, 1.739, 11.882], [8.031, 9.927, 14.894], [8.186, 8.186, 19.509], [7.309, 3.878, 12.563], [6.234, 6.156, 21.199], [10.455, 0.327, 21.09], [0.794, 2.659, 19.511], [6.24, 1.29, 15.868], [2.336, 8.535, 16.367], [0.952, 9.432, 16.664], [3.452, 4.256, 15.729], [7.159, 1.413, 18.54], [8.699, 2.32, 16.706], [1.912, 4.312, 16.455], [9.239, 0.553, 18.651], [6.563, 10.151, 15.863], [9.729, 0.421, 13.531], [2.462, 4.58, 18.106], [4.812, 4.814, 17.786], [0.999, 5.667, 20.264], [7.54, 2.295, 12.155], [7.173, 8.243, 13.546], [7.652, 1.445, 13.621], [5.236, 9.412, 15.168]]}, "run_times": ["melt and quench of 2 cells with the learned potential PET-MAD, 64 runs (172 atoms): 3,918 to 6,129 s each on 4 vCPUs (AMD EPYC).", "r²SCAN relaxation in VASP, 125 runs (172 atoms): 1,512 to 23,569 s each on 16 vCPUs (AMD EPYC, Intel Xeon).", "HSE06 single point in VASP, 4 runs (172 atoms): 1,584 to 2,868 s each on 16 vCPUs (AMD EPYC).", "r²SCAN relaxation in VASP, with no result as it passed its time limit, 2 runs: 24,004 s each on 16 vCPUs (AMD EPYC)."]}